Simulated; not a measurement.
{"formula": "NiCr3(PO4)4", "space_group": "Pm", "property": "relaxed structure and formation energy", "method": {"name": "r²SCAN+U (U = 2.4 eV on Ni and 1 eV on Cr)", "program": "dft", "known_error": "On oxides and halides with a U in our tests, it missed measured formation enthalpies by 0.03 eV per atom and volumes by 1% on average. Its competing phases and elements may have used any of our builds. Put on one zero, their energies agreed within 0.13 meV per atom in nine of ten, but about one magnetic run in fifty ended in another state."}, "notes": ["A learned potential took the relaxation's first steps, and DFT finished it. No distortion of lower symmetry was looked for, except any that an order of spins or orbitals brings, so the crystal may be unstable against one.", "The hull is built from a list of measured and predicted phases of these elements, in the same method. Most of those were relaxed by a learned potential and then loosely by DFT, which in a few left the potential's cell as it was.", "The energies of the metals with a U, and of O₂, F₂ and Cl₂, each have a shift that is fitted to measured formation enthalpies.", "A label such as Cr1 counts that element's sites, in the structure's order.", "The formation energy is relative to Ni's fitted energy, Cr's fitted energy, black P (measured enthalpies usually start from red P or else from white P, which lies higher) and O₂'s fitted energy.", "Its gap is called direct or indirect in the zone of the magnetic cell, which is twice as large as the crystal's primitive cell and folds its bands.", "In our tests on oxides, the gap in r²SCAN with a U missed measured ones by 0.5 eV on average, and was about as often too wide as too narrow.", "r²SCAN+U can choose the wrong magnetic order, or give one to a crystal that really has none."], "caution": "Some of these results are doubtful; see the notes after them.", "values": {"formation_energy_eV_per_atom": -2.287, "energy_above_hull_meV_per_atom": 46, "band_gap_eV": 0.31, "gap_is_direct": true, "least_direct_gap_eV": 0.31, "density_g_per_cm3": 3.82, "volume_Å3_per_atom": 10.76, "magnetic_order": "antiferromagnetic", "kind_of_order_is_decided_in_this_method": true, "net_moment_μB_per_formula_unit": 0.0, "dimensions_of_bonding": 3, "is_polar": true, "nearest_neighbours_Å": {"P–O": 1.49, "Cr–O": 1.9, "Ni–O": 1.93}, "neighbours": {"Ni": "6 O at 1.93 to 2.22 Å [NiO₆ octahedron, uneven bonds, angles 66 to 108°]", "Cr1 and Cr3": "6 O at 1.91 to 2.06 Å [CrO₆ octahedron, angles 70 to 108°]", "Cr2": "6 O at 1.90 to 2.01 Å [CrO₆ octahedron, angles 71 to 115°]", "P1, P2, P3 and P4": "4 O at 1.49 to 1.59 Å", "O1, O3, O5, O6, O7 and O8": "1 P at 1.51 Å and 1 Cr at 1.91 to 1.96 Å (P–O–Cr 131 to 140°)", "O2 and O4": "1 P at 1.49 Å and 1 Ni at 1.93 to 1.95 Å (P–O–Ni 127 to 134°)", "O9 and O11": "1 P at 1.57 to 1.59 Å, 1 Cr at 1.90 to 2.01 Å and 1 Ni at 2.06 to 2.22 Å", "O10 and O12": "1 P at 1.58 to 1.59 Å and 2 Cr at 2.01 to 2.06 Å"}, "shortest_distances_of_other_pairs_Å": {"Cr–Cr": 3.68, "Ni–Cr": 3.69}, "lowest_mixture_of_other_formulas": [{"formula": "CrPO4", "space_group": "Imma", "share_of_atoms": 0.75, "formation_energy_eV_per_atom": -2.47, "structure_is_from": "the Materials Project"}, {"formula": "Ni2P2O7", "space_group": "P2_1/c", "share_of_atoms": 0.229, "formation_energy_eV_per_atom": -2.1, "structure_is_from": "the Materials Project"}, {"formula": "O2", "share_of_atoms": 0.021}], "energy_above_that_mixture_meV_per_atom": 46}, "structure": {"cell": {"a": 4.692, "b": 5.639, "c": 9.756, "beta": 90.37}, "sites": [["Ni", "1a", 0.0305, 0, -0.0021], ["Cr", "1a", 0.4252, 0, 0.5012], ["Cr", "1b", 0.528, 0.5, 0.0453], ["Cr", "1b", 0.9223, 0.5, 0.5406], ["P", "1a", 0.5611, 0, 0.1843], ["P", "1a", 0.8638, 0, 0.6826], ["P", "1b", 0.0955, 0.5, 0.8627], ["P", "1b", 0.3586, 0.5, 0.359], ["O", "1a", 0.1809, 0, 0.6566], ["O", "1a", 0.2443, 0, 0.1679], ["O", "1a", 0.6506, 0, 0.3333], ["O", "1a", 0.7979, 0, 0.8318], ["O", "1b", 0.1462, 0.5, 0.7102], ["O", "1b", 0.2884, 0.5, 0.2074], ["O", "1b", 0.6769, 0.5, 0.3815], ["O", "1b", 0.7797, 0.5, 0.8922], ["O", "2c", 0.2574, 0.2942, 0.9389], ["O", "2c", 0.2071, 0.2897, 0.4364], ["O", "2c", 0.7047, 0.2154, 0.1058], ["O", "2c", 0.709, 0.2103, 0.6034]], "relaxed_in": "r²SCAN+U (U = 2.4 eV on Ni and 1 eV on Cr)", "before_relaxation": {"source": "a calculated one from the Materials Project", "space_group": "Pm", "cell": {"a": 4.781, "b": 5.771, "c": 9.934, "beta": 90.28}, "sites": [["Ni", "1a", 0, 0, 0], ["Cr", "1a", 0.4368, 0, 0.5012], ["Cr", "1b", 0.4919, 0.5, 0.0436], ["Cr", "1b", 0.9337, 0.5, 0.5418], ["P", "1a", 0.5379, 0, 0.1791], ["P", "1a", 0.8782, 0, 0.6795], ["P", "1b", 0.0541, 0.5, 0.8667], ["P", "1b", 0.3748, 0.5, 0.3637], ["O", "1a", 0.1935, 0, 0.6582], ["O", "1a", 0.2229, 0, 0.1682], ["O", "1a", 0.6329, 0, 0.3264], ["O", "1a", 0.7979, 0, 0.8251], ["O", "1b", 0.1267, 0.5, 0.7175], ["O", "1b", 0.2889, 0.5, 0.2165], ["O", "1b", 0.6907, 0.5, 0.381], ["O", "1b", 0.7382, 0.5, 0.8858], ["O", "2c", 0.2093, 0.2966, 0.9434], ["O", "2c", 0.2272, 0.2938, 0.4428], ["O", "2c", 0.6789, 0.2106, 0.1021], ["O", "2c", 0.728, 0.2059, 0.5988]]}}, "notes_on_the_results": {"notes": ["Through its 6 O, Ni shares an edge with 1 P, and corners with 4 Cr and 4 P. Through their 6 O, Cr1 and Cr3 each share an edge with 1 P, and corners with 4 Cr (Cr–O–Cr 130°) and 4 P. Through its 6 O, Cr2 shares an edge with 1 P, and corners with 4 Ni and 4 P. Through its 4 O, each P shares edges with 0 to 1 Ni and 0 to 1 Cr, and corners with 0 to 2 Ni and 2 to 4 Cr.", "No other structure of this formula was found to lie lower.", "Occupations of the d shells' natural orbitals, out of 1 for each spin, with U = 1 eV on Cr and 2.4 eV on Ni: Ni, majority 1.00 × 3, 0.99, 0.97 and minority 1.00, 0.99 × 2, 0.15, 0.10; Cr1, majority 0.98, 0.97 × 2, 0.29, 0.27 and minority 0.23, 0.21, 0.09 × 2, 0.08; Cr2, majority 0.98, 0.97, 0.53, 0.39, 0.32 and minority 0.27 × 2, 0.15, 0.12, 0.11; Cr3, majority 0.98 × 3, 0.29, 0.27 and minority 0.23, 0.21, 0.09, 0.08 × 2.", "The electrons with a U may settle in several states, and this is the lowest that a search found in this cell."]}, "run_times": {"relaxation_and_ground_state": ["The learned potential PET-OMat, first guess at the structure, which DFT may not use (24 atoms): 13 s on 4 vCPUs (AMD EPYC).", "r²SCAN+U single point, 3 runs (24 atoms): from 27 s (48 k-points, light settings) to 45 s (36 k-points, spin-polarised) on 4 vCPUs (AMD EPYC), summing to 1.9 min.", "r²SCAN+U single point, 57 runs (spin-polarised): from 10 s (48 atoms, 12 k-points, light settings) to 84 s (48 atoms, 80 k-points) on 16 vCPUs (AMD EPYC), summing to 23 min.", "r²SCAN+U search for the lowest filling of the orbitals, 2 runs (spin-polarised, light settings): 85 s (48 atoms, 9 k-points) and 2.0 min (24 atoms, 12 k-points) on 4 vCPUs (AMD EPYC).", "r²SCAN+U relaxation, 5 runs (spin-polarised): from 39 s (24 atoms, 72 k-points, 7 steps) to 98 s (48 atoms, 45 k-points, 6 steps) on 16 vCPUs (AMD EPYC), summing to 6.0 min.", "r²SCAN+U single point with band energies, 3 runs (48 atoms, 80 k-points, spin-polarised): from 68 s (bands at 10 k-points) to 2.5 min (bands at 108 k-points) on 16 vCPUs (AMD EPYC), summing to 5.5 min.", "Together these used 9.7 vCPU-hours."]}}